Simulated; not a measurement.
{"formula": "Li2LaBiSe4", "space_group": "P2/m", "property": "refractive index and optical absorption", "method": {"name": "r²SCAN with spin–orbit coupling, by independent particles, with the shift that would give HSE06's gap without the coupling, and without excitons, local fields or phonons", "program": "dft", "known_error": "In our tests it missed 15 measured gaps of compounds of Tl, Pb or Bi by 0.4 eV on average, mostly too low, and eight refractive indices were 4% too high."}, "notes": ["Each transition is smeared by 0.1 eV, which limits how well an onset is placed.", "r²SCAN misplaces the f levels of La, so the transitions from or to them are unreliable.", "The remaining notes are on the crystal's structure and ground state.", "Without spin–orbit coupling, the gap in r²SCAN+rVV10 of a compound of Pb, Bi or Po can be far wider than the real one, as it is in PbTe and Bi₂Te₃.", "With spin–orbit coupling a gap in r²SCAN+rVV10 is usually too narrow, so it needn't be nearer the real one than the gap without."], "caution": "Some of these results are doubtful; see the notes after them.", "structure": {"cell": {"a": 6.948, "b": 4.193, "c": 7.239, "beta": 110.27}, "sites": [["Li", "1a", 0, 0, 0], ["Li", "1f", 0, 0.5, 0.5], ["La", "1e", 0.5, 0.5, 0], ["Bi", "1g", 0.5, 0, 0.5], ["Se", "2m", 0.2358, 0, 0.7405], ["Se", "2n", 0.2353, 0.5, 0.2514]], "relaxed_in": "r²SCAN+rVV10", "starting_structure": "a calculated one from the Alexandria database"}, "values": {"refractive_index_at_long_wavelengths": 3.0, "electronic_permittivity": 9.0, "refractive_index_at_589_nm": 3.91, "refractive_index_at_589_nm_by_polarisation": {"at 24° from a": 3.72, "at 45° from c": 3.86, "along b": 4.13}, "birefringence_at_long_wavelengths": 0.128, "birefringence_at_589_nm": 0.408, "abbe_number": null, "onset_of_direct_absorption_at_1_per_μm_eV": 2.07, "onset_above_band_gap_eV": 0.56, "onset_of_direct_absorption_at_10_per_μm_eV": 2.22, "direct_absorption_at_589_nm_per_μm": 1.8, "efficiency_of_an_ideal_solar_cell_0.5_μm_thick_by_direct_absorption_percent": 14.8}, "ground_state": {"method": "r²SCAN+rVV10", "program": "dft", "energy_above_hull_meV_per_atom": 25, "magnetic_order": "none"}, "notes_on_the_results": {"notes": ["Every transition is moved up by 0.29 eV, which without the coupling would make the least direct gap 2.57 eV, as in HSE06. The coupling narrows r²SCAN's least direct gap by 0.59 eV, to 1.69 eV, which the shift makes 1.98 eV. It narrows r²SCAN's band gap by 0.44 eV, and the same change turns the 1.95 eV in HSE06 into 1.51 eV.", "The polarisations' onsets lie close together: their spread, from where one reaches 1 per μm to where all do, is 0.05 eV.", "Up to 9 eV, the mean ε₂, smoothed by 0.1 eV, has peaks of 12 at 3.0 eV, 12 at 4.3 eV and 8.3 at 6.4 eV.", "Light of 589 nm lies above the direct gap, so the index there is the real part of a complex one, which we haven't tested and which can change fast with the wavelength. The mean index rises by 0.4424 from 656 to 486 nm, for an Abbe number of 6.6, which doesn't count, since the crystal absorbs at or near those wavelengths.", "Sunlight (AM1.5G) offers 28.5 mA/cm² above the band gap of 1.51 eV, of which a film 500 nm thick on a mirror, with no reflection at its front, absorbs 13.5 by direct transitions. With only the radiative loss of a perfect absorber with that gap, a film's efficiency would be 14.8%. With so indirect a gap a real film also absorbs with a phonon's help, as silicon does, and could be far more efficient.", "Without the coupling, by the same functional and shift, absorption would reach 1 per μm at 2.59 eV, which is 0.64 eV above its band gap of 1.95 eV; the spread between polarisations would be 0.11 eV; the index at 589 nm would be 3.28; a film's efficiency would be 7.6%."]}, "run_times": {"this_property": ["r²SCAN single point, 2 runs (8 atoms): 4 s (48 k-points) and 8 s (200 k-points) on 4 vCPUs (AMD EPYC).", "r²SCAN single point with band energies, 2 runs (8 atoms, 48 k-points): 8 s (bands at 52 k-points) and 39 s (bands at 114 k-points) on 4 vCPUs.", "HSE06 single point with band energies (8 atoms, 48 k-points, bands at 5 k-points): 12 s on 16 vCPUs (AMD EPYC).", "r²SCAN+SOC single point with band energies (8 atoms, 48 k-points, with a search for the band edges over many further k-points): 7 s on 16 vCPUs (AMD EPYC).", "r²SCAN+SOC single point with independent-particle optics (8 atoms, 80 k-points, 2,160-point k-mesh for the optics, 194 bands): 3.9 min on 16 vCPUs (AMD EPYC).", "r²SCAN single point with independent-particle optics (8 atoms, 80 k-points, 2,160-point k-mesh for the optics, 97 bands): 26 s on 16 vCPUs (AMD EPYC).", "r²SCAN single point with independent-particle optics (8 atoms, 96 k-points, 48-point k-mesh for the optics, 97 bands, k·p interpolation between the k-points): 54 s on 4 vCPUs (AMD EPYC).", "Together these used 82 vCPU-minutes."]}}